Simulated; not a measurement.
{"formula": "K2SO4", "space_group": "Pnma", "property": "the elastic constants, and the bulk, shear and Young's moduli, in a hybrid", "method": {"name": "small strains in a hybrid, starting from the crystal as relaxed in PBE0", "program": "dft", "run_in": "PBE0", "as_run": ["The DFT code strained the relaxed crystal in PBE0. Its stresses are corrected for a coarse k-mesh by runs of r²SCAN."], "in_general": "The crystal is strained slightly along each independent direction, in the hybrid that relaxed it and its own magnetic order. Each cell's atoms are relaxed on a coarse k-mesh, and r²SCAN's change of stress on a fine one corrects for that, except in a magnetic or correlated insulator, or where a strain nearly closes r²SCAN's gap. The moduli are Hill's means at 0 K. The DFT code relaxes the crystal and each strained cell's atoms, and gives the stresses. Our own scripts combine them and fit the constants."}, "notes": ["The DFT code strained the relaxed crystal in PBE0. Its stresses are corrected for a coarse k-mesh by runs of r²SCAN."], "values": {"bulk_modulus_in_GPa": 29, "shear_modulus_in_GPa": 14, "Young's_modulus_in_GPa": 36}, "structure": {"cell": {"a": 7.519, "b": 5.821, "c": 10.165}, "sites": [["K", "4c", 0.0059, 0.25, 0.2029], ["K", "4c", 0.3263, 0.25, 0.9148], ["S", "4c", 0.2699, 0.25, 0.581], ["O", "4c", 0.1985, 0.25, 0.445], ["O", "4c", 0.4653, 0.25, 0.5789], ["O", "8d", 0.2046, 0.0426, 0.6499]], "relaxed_in": "PBE0", "starting_structure": "a measured one from the Crystallography Open Database"}, "notes_on_the_results": {"notes": ["Elastic constants in GPa (atoms relaxed under strains of about 1%, x along a and y in the plane of a and b): C₁₁ = 51.9, C₁₂ = 19.2, C₁₃ = 17.9, C₂₂ = 47.3, C₂₃ = 18.2, C₃₃ = 49.0, C₄₄ = 7.8, C₅₅ = 17.1, C₆₆ = 17.6.", "A polycrystal, by Hill's mean: bulk modulus 28.7 GPa, shear modulus 14.0 GPa, Young's modulus 36.2 GPa, Poisson's ratio 0.29.", "Held at the hybrid's lattice and not its own, and with its atoms relaxed, r²SCAN gives a bulk modulus of 28.0 GPa and a shear modulus of 15.5 GPa."]}, "run_times": {"this_calculation": ["r²SCAN relaxation in a fixed cell for the elastic constants, 7 runs (28 atoms, 54 k-points): from 37 s (6 steps) to 80 s (7 steps) on 16 vCPUs, summing to 7.1 min.", "PBE0 relaxation in a fixed cell for the elastic constants, 6 runs (28 atoms, 8 k-points): from 3.3 min (6 steps) to 8.9 min (5 steps) on 16 vCPUs, summing to 36 min.", "r²SCAN single point for the elastic constants, 6 runs (28 atoms, 8 k-points): 9 to 11 s each on 4 vCPUs, summing to 59 s.", "r²SCAN single point for the elastic constants, 6 runs (28 atoms, 54 k-points): 5 to 11 s each on 16 vCPUs, summing to 51 s.", "Together these used 12 vCPU-hours."]}}